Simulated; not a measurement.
{"formula": "BaSrZn2O2Se2", "space_group": "P3m1", "property": "point defect", "of": {"defect": "Al on Zn's site", "site": ["Zn", "1c", "2/3", "1/3", 0.7716]}, "method": {"name": "HSE06 supercell at one k-point, with the atoms held where r²SCAN left them after a search in PBEsol, and corrected for its size", "program": "VASP 6.6.1, with our DFT code for the band gap and the permittivities, and pydefect 0.10.1 for the correction"}, "notes": ["Charges from +1 to −1 were calculated, in a supercell of 56 atoms whose images lie 10.8 Å apart. There, at one mean-value k-point, away from Γ, VASP relaxed eleven defect structures with PBEsol, and then, with r²SCAN, the best at each charge that the defect held. A relaxation stops, often at its first step in the second functional, once it is predicted to gain under 4 meV more in the first or 8 meV in the second, and that gain is counted. One that runs out of steps may have up to 50 meV left. The size correction (after Kumagai and Oba) uses a static permittivity of 9.0 to 11.9 by axis. Of two sites it is on the one that is lowest at a charge of +1, by 0.04 eV in PBEsol. Its other charges were started only there, and on another site its levels may differ.", "Only the nearest neighbours are listed, so longer bonds may be left out.", "The remaining notes are on the crystal's structure and ground state.", "The gap in r²SCAN is typically 20 to 30% too narrow, by our tests."], "caution": "Some of these results are doubtful; see the notes after them.", "structure": {"cell": {"a": 4.091, "c": 12.048}, "sites": [["Ba", "1a", 0, 0, 0], ["Sr", "1b", "1/3", "2/3", 0.4996], ["Zn", "1c", "2/3", "1/3", 0.2891], ["Zn", "1c", "2/3", "1/3", 0.7716], ["O", "1c", "2/3", "1/3", 0.4456], ["O", "1c", "2/3", "1/3", 0.9285], ["Se", "1a", 0, 0, 0.6974], ["Se", "1b", "1/3", "2/3", 0.2145]], "relaxed_in": "r²SCAN", "starting_structure": "a calculated one from the Open Quantum Materials Database"}, "values": {"host_band_gap_eV": 3.14, "stable_charges": [1, 0], "transition_levels": [{"charges": "+1/0", "above_valence_band_eV": 3.11, "below_conduction_band_eV": 0.03, "kind": "shallow donor"}]}, "ground_state": {"method": "r²SCAN", "program": "our DFT code", "energy_above_hull_meV_per_atom": 24, "magnetic_order": "none"}, "notes_on_the_results": {"notes": ["VASP then ran HSE06 on two of the defect's structures and on the perfect cell, with the atoms held. Those are the states that were stable in r²SCAN or might become so, and the hybrid hasn't tested any other charge. The valence-band top is the perfect cell's highest level, moved by r²SCAN's step from its k-point to the true top, and the gap of 3.1 eV is HSE06's by our DFT code.", "As the Fermi level rises through the gap, the defect's charge goes from +1 to 0. (+1/0) is shallow: no deeper state of its electron was found, and a hydrogen-like model with a calculated band mass of 0.22 free-electron masses binds it by roughly 0.026 eV. No negative state was found to be stable in the gap.", "Counting from the valence-band top, the study from r²SCAN's energies, in the same gap, has (+1/0) shallow, about 0.026 eV from the conduction-band bottom by a hydrogen-like model.", "At a charge of +1, it has 1 O at 1.71 Å and 3 Se at 2.44 Å, where Zn had 1 O at 1.89 Å and 3 Se at 2.53 Å.", "At a charge of −1 the extra electrons spread widely from each of the search's usual starting structures that settled in PBEsol, whose conduction band lies too low. So three distorted starting structures were relaxed again at a k-point where that band lies 0.79 eV higher. The lowest structure that kept those electrons localised was relaxed in r²SCAN at the usual k-point, and kept them there too.", "A shallow level's depth isn't the hybrid's own, since the model takes its mass and permittivity from the study in r²SCAN. HSE06 often makes so wide a gap too narrow, by a few tenths of an eV or, in the widest, by over 2 eV, so levels may lie further from one edge or both than is given, and one just inside the true gap may be missed."], "on_the_method": {"known_error": "Twenty donors' levels were 0.13 eV from measured ones on average, but the eight deeper than 0.1 eV were 0.3 off and the worst 1.2."}}, "run_times": {"this_property": ["Our DFT code, r²SCAN single point (8 atoms, 72 k-points): 9 s on 4 vCPUs (AMD EPYC).", "Our DFT code, HSE06 single point (8 atoms, 72 k-points): 26 s on 16 vCPUs (AMD EPYC).", "Our DFT code, r²SCAN single point with band energies (8 atoms, 144 k-points, bands at 4 k-points): 9 s on 4 vCPUs (AMD EPYC).", "Our DFT code, r²SCAN DFPT Γ-point phonons, permittivity and Born charges with their ground state (8 atoms, 144 k-points, further k-points of its own for the field's response): 45 s on 16 vCPUs (AMD EPYC).", "pydefect, finite-size charge corrections, 16 runs: 2 to 4 s each on 4 vCPUs, summing to 44 s.", "Its runs, timed or not, include those on the perfect crystal, and the semilocal search for the defect's structures."]}}